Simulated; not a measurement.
{"material": "amorphous Hf₀.₈Zn₀.₂O₁.₈ on GaN", "family": "amorphous insulators on GaN and silicon carbide", "design": {"channel": "GaN", "host": "Hf", "guest": "Zn", "share": 0.2, "nitrogen": 0}, "what": "one periodic stack of amorphous Hf₀.₈Zn₀.₂O₁.₈ and GaN(0001), with two interfaces", "formula": "Ga120Hf32Zn8H18N120O81", "method": "Quenched from the melt with the learned potential PET-MAD, and partly relaxed in r²SCAN with the channel's inner planes held. The barriers use this stack's line-up, HSE06 edges for the channel, and dielectric-dependent PBE0 edges for the vibrating glass. The channel is two mirrored halves, whose backs are capped with hydrogen and face each other across a gap.", "check_against_measurements": {"summary": "Barriers for holes were compared with 18 photoemission values from three groups, mostly of simple oxides on GaN. A change of insulator within one group's values was 0.63 eV off, against 1.03 eV for predicting no change, but among the metal oxides alone it was hardly better than predicting no change. Barriers for electrons failed the same check (1.6 eV off, no better than no change), and oxynitrides, the interface's own dipole and the other properties are unchecked.", "properties": {"barrier for holes": {"bar": "missed, with an error in a change of 0.63 eV, where 0.5 was allowed and predicting no change gives 1.03", "least_change_taken_as_resolved": "0.65 eV"}}, "failed": {"barrier for electrons": "an error in a change of 1.63 eV, against a bar of 0.50 and 1.60 for predicting no change"}}, "known_limit": "Against 12 measured cases on GaN and SiC, ten of this method's conduction edges were within about 0.8 eV, as often high as low. MgO's was about 3 eV too low, and that of an oxide of Al and Ti 1.5 eV too high. So a change in the barrier for electrons between insulators was no better than predicting none.", "caveats": ["By our own rule, a cell is partly crystallised if its cations' strongest Bragg peak is over half a perfect crystal's. Glassy ones have 0.15 to 0.4 of it, and some lie between.", "The hybrid's gaps of these glasses can miss those of real films by about 2 eV either way. Silica's is 9.9 eV against a measured 8.9 (Afanas'ev and Stesmans, 2000), and MgO's barriers on GaN are 2.3 eV for holes and 0.1 for electrons, against a measured 1.2 and 2.8 (Supardan and colleagues, 2019)."], "against_photoemission": "This very pair wasn't compared. In the check's HfO₂ on GaN, the barrier for holes is 0.31 eV above the median of 2 series of measurements (whose values span 1.3 eV). This design may miss by another amount.", "quench_ps": 13.8, "partly_crystallised": false, "strongest_bragg_peak_of_the_cations": 0.224, "barriers_ev": {"electrons": 1.881, "holes": 0.846}, "r2scan_gap_at_one_k_point_ev": 2.281, "largest_force_left_ev_angstrom": 0.083, "structure_from_learned_potential": {"lattice_angstrom": [[9.567, 5.524, 0.0], [-9.567, 5.524, 0.0], [0.0, 0.0, 45.364]], "sites_fractional": [["Ga", 0.9915, 0.4951, 0.6201], ["Ga", 0.1653, 0.8339, 0.619], ["Ga", 0.0022, 0.008, 0.6167], ["Ga", 0.1691, 0.3429, 0.6165], ["Ga", 0.3392, 0.6737, 0.6184], ["Ga", 0.3352, 0.1663, 0.6164], ["Ga", 0.4975, 0.5018, 0.6185], ["Ga", 0.6674, 0.834, 0.6138], ["Ga", 0.5046, 0.0005, 0.6164], ["Ga", 0.664, 0.3344, 0.6218], ["Ga", 0.8349, 0.6683, 0.6184], ["Ga", 0.8343, 0.1681, 0.6203], ["N", 0.1634, 0.6643, 0.6067], ["N", 0.3329, 0.9962, 0.604], ["N", 0.1712, 0.1742, 0.6042], ["N", 0.3353, 0.5067, 0.6034], ["N", 0.5004, 0.8351, 0.6021], ["N", 0.5021, 0.3356, 0.6046], ["N", 0.6673, 0.664, 0.6039], ["N", 0.8345, 0.0057, 0.6031], ["N", 0.6694, 0.1718, 0.6057], ["N", 0.8284, 0.4988, 0.6049], ["N", 0.0024, 0.8385, 0.6045], ["N", 0.9972, 0.3345, 0.6043], ["Ga", 0.1659, 0.6657, 0.5621], ["Ga", 0.3329, 0.9988, 0.5609], ["Ga", 0.1675, 0.1679, 0.5609], ["Ga", 0.3341, 0.5011, 0.5608], ["Ga", 0.4993, 0.8332, 0.5599], ["Ga", 0.5016, 0.3342, 0.5615], ["Ga", 0.6668, 0.6652, 0.5609], ["Ga", 0.8339, 0.002, 0.5606], ["Ga", 0.668, 0.1685, 0.5619], ["Ga", 0.8321, 0.4992, 0.5618], ["Ga", 0.0003, 0.8338, 0.5612], ["Ga", 0.9988, 0.3334, 0.5614], ["N", 0.0, 0.5, 0.5471], ["N", 0.1667, 0.8333, 0.5471], ["N", 0.0, 0.0, 0.5471], ["N", 0.1667, 0.3333, 0.5471], ["N", 0.3333, 0.6667, 0.5471], ["N", 0.3333, 0.1667, 0.5471], ["N", 0.5, 0.5, 0.5471], ["N", 0.6667, 0.8333, 0.5471], ["N", 0.5, 0.0, 0.5471], ["N", 0.6667, 0.3333, 0.5471], ["N", 0.8333, 0.6667, 0.5471], ["N", 0.8333, 0.1667, 0.5471], ["Ga", 0.0, 0.5, 0.504], ["Ga", 0.1667, 0.8333, 0.504], ["Ga", 0.0, 0.0, 0.504], ["Ga", 0.1667, 0.3333, 0.504], ["Ga", 0.3333, 0.6667, 0.504], ["Ga", 0.3333, 0.1667, 0.504], ["Ga", 0.5, 0.5, 0.504], ["Ga", 0.6667, 0.8333, 0.504], ["Ga", 0.5, 0.0, 0.504], ["Ga", 0.6667, 0.3333, 0.504], ["Ga", 0.8333, 0.6667, 0.504], ["Ga", 0.8333, 0.1667, 0.504], ["N", 0.1667, 0.6667, 0.4899], ["N", 0.3333, 1.0, 0.4899], ["N", 0.1667, 0.1667, 0.4899], ["N", 0.3333, 0.5, 0.4899], ["N", 0.5, 0.8333, 0.4899], ["N", 0.5, 0.3333, 0.4899], ["N", 0.6667, 0.6667, 0.4899], ["N", 0.8333, 1.0, 0.4899], ["N", 0.6667, 0.1667, 0.4899], ["N", 0.8333, 0.5, 0.4899], ["N", 0.0, 0.8333, 0.4899], ["N", 1.0, 0.3333, 0.4899], ["Ga", 0.1667, 0.6667, 0.4467], ["Ga", 0.3333, 1.0, 0.4467], ["Ga", 0.1667, 0.1667, 0.4467], ["Ga", 0.3333, 0.5, 0.4467], ["Ga", 0.5, 0.8333, 0.4467], ["Ga", 0.5, 0.3333, 0.4467], ["Ga", 0.6667, 0.6667, 0.4467], ["Ga", 0.8333, 1.0, 0.4467], ["Ga", 0.6667, 0.1667, 0.4467], ["Ga", 0.8333, 0.5, 0.4467], ["Ga", 0.0, 0.8333, 0.4467], ["Ga", 1.0, 0.3333, 0.4467], ["N", 0.0, 0.5, 0.4326], ["N", 0.1667, 0.8333, 0.4326], ["N", 0.0, 0.0, 0.4326], ["N", 0.1667, 0.3333, 0.4326], ["N", 0.3333, 0.6667, 0.4326], ["N", 0.3333, 0.1667, 0.4326], ["N", 0.5, 0.5, 0.4326], ["N", 0.6667, 0.8333, 0.4326], ["N", 0.5, 0.0, 0.4326], ["N", 0.6667, 0.3333, 0.4326], ["N", 0.8333, 0.6667, 0.4326], ["N", 0.8333, 0.1667, 0.4326], ["Ga", 0.0, 0.5, 0.3895], ["Ga", 0.1667, 0.8333, 0.3895], ["Ga", 0.0, 0.0, 0.3895], ["Ga", 0.1667, 0.3333, 0.3895], ["Ga", 0.3333, 0.6667, 0.3895], ["Ga", 0.3333, 0.1667, 0.3895], ["Ga", 0.5, 0.5, 0.3895], ["Ga", 0.6667, 0.8333, 0.3895], ["Ga", 0.5, 0.0, 0.3895], ["Ga", 0.6667, 0.3333, 0.3895], ["Ga", 0.8333, 0.6667, 0.3895], ["Ga", 0.8333, 0.1667, 0.3895], ["N", 0.1667, 0.6667, 0.3754], ["N", 0.3333, 1.0, 0.3754], ["N", 0.1667, 0.1667, 0.3754], ["N", 0.3333, 0.5, 0.3754], ["N", 0.5, 0.8333, 0.3754], ["N", 0.5, 0.3333, 0.3754], ["N", 0.6667, 0.6667, 0.3754], ["N", 0.8333, 1.0, 0.3754], ["N", 0.6667, 0.1667, 0.3754], ["N", 0.8333, 0.5, 0.3754], ["N", 0.0, 0.8333, 0.3754], ["N", 1.0, 0.3333, 0.3754], ["H", 0.3333, 1.0, 0.3529], ["H", 0.1667, 0.1667, 0.3529], ["H", 0.3333, 0.5, 0.3529], ["H", 0.5, 0.8333, 0.3529], ["H", 0.6667, 0.6667, 0.3529], ["H", 0.6667, 0.1667, 0.3529], ["H", 0.8333, 0.5, 0.3529], ["H", 0.0, 0.8333, 0.3529], ["H", 1.0, 0.3333, 0.3529], ["Ga", 0.9966, 0.495, 0.9993], ["Ga", 0.1635, 0.829, 0.0009], ["Ga", 0.9982, 0.995, 0.0009], ["Ga", 0.165, 0.3285, 0.0002], ["Ga", 0.3316, 0.6593, 0.0009], ["Ga", 0.3291, 0.1612, 0.0008], ["Ga", 0.4999, 0.4979, 0.0004], ["Ga", 0.6635, 0.8309, 0.0], ["Ga", 0.4965, 0.9951, 0.0011], ["Ga", 0.6674, 0.3297, 0.9981], ["Ga", 0.8282, 0.6589, 0.9991], ["Ga", 0.8283, 0.1617, 0.0002], ["N", 0.1638, 0.661, 0.0141], ["N", 0.3292, 0.9955, 0.0145], ["N", 0.1635, 0.1633, 0.0149], ["N", 0.3318, 0.4928, 0.0143], ["N", 0.4962, 0.8276, 0.0146], ["N", 0.5005, 0.3299, 0.0132], ["N", 0.6658, 0.6637, 0.0142], ["N", 0.8317, 0.9972, 0.0138], ["N", 0.6644, 0.1649, 0.0144], ["N", 0.831, 0.4955, 0.0134], ["N", 0.9941, 0.8256, 0.014], ["N", 0.9984, 0.3292, 0.0136], ["Ga", 0.1661, 0.6657, 0.0571], ["Ga", 0.3329, 0.9995, 0.0574], ["Ga", 0.1664, 0.1666, 0.0575], ["Ga", 0.3333, 0.4989, 0.0574], ["Ga", 0.4997, 0.8326, 0.0574], ["Ga", 0.5008, 0.3331, 0.0567], ["Ga", 0.667, 0.6664, 0.0571], ["Ga", 0.8332, 0.9998, 0.0571], ["Ga", 0.6667, 0.1673, 0.0572], ["Ga", 0.8329, 0.4994, 0.0568], ["Ga", 0.9989, 0.8319, 0.0571], ["Ga", 1.0, 0.333, 0.0569], ["N", 0.0, 0.5, 0.0714], ["N", 0.1667, 0.8333, 0.0714], ["N", 0.0, 0.0, 0.0714], ["N", 0.1667, 0.3333, 0.0714], ["N", 0.3333, 0.6667, 0.0714], ["N", 0.3333, 0.1667, 0.0714], ["N", 0.5, 0.5, 0.0714], ["N", 0.6667, 0.8333, 0.0714], ["N", 0.5, 0.0, 0.0714], ["N", 0.6667, 0.3333, 0.0714], ["N", 0.8333, 0.6667, 0.0714], ["N", 0.8333, 0.1667, 0.0714], ["Ga", 0.0, 0.5, 0.1145], ["Ga", 0.1667, 0.8333, 0.1145], ["Ga", 0.0, 0.0, 0.1145], ["Ga", 0.1667, 0.3333, 0.1145], ["Ga", 0.3333, 0.6667, 0.1145], ["Ga", 0.3333, 0.1667, 0.1145], ["Ga", 0.5, 0.5, 0.1145], ["Ga", 0.6667, 0.8333, 0.1145], ["Ga", 0.5, 0.0, 0.1145], ["Ga", 0.6667, 0.3333, 0.1145], ["Ga", 0.8333, 0.6667, 0.1145], ["Ga", 0.8333, 0.1667, 0.1145], ["N", 0.1667, 0.6667, 0.1286], ["N", 0.3333, 1.0, 0.1286], ["N", 0.1667, 0.1667, 0.1286], ["N", 0.3333, 0.5, 0.1286], ["N", 0.5, 0.8333, 0.1286], ["N", 0.5, 0.3333, 0.1286], ["N", 0.6667, 0.6667, 0.1286], ["N", 0.8333, 1.0, 0.1286], ["N", 0.6667, 0.1667, 0.1286], ["N", 0.8333, 0.5, 0.1286], ["N", 0.0, 0.8333, 0.1286], ["N", 1.0, 0.3333, 0.1286], ["Ga", 0.1667, 0.6667, 0.1718], ["Ga", 0.3333, 1.0, 0.1718], ["Ga", 0.1667, 0.1667, 0.1718], ["Ga", 0.3333, 0.5, 0.1718], ["Ga", 0.5, 0.8333, 0.1718], ["Ga", 0.5, 0.3333, 0.1718], ["Ga", 0.6667, 0.6667, 0.1718], ["Ga", 0.8333, 1.0, 0.1718], ["Ga", 0.6667, 0.1667, 0.1718], ["Ga", 0.8333, 0.5, 0.1718], ["Ga", 0.0, 0.8333, 0.1718], ["Ga", 1.0, 0.3333, 0.1718], ["N", 0.0, 0.5, 0.1859], ["N", 0.1667, 0.8333, 0.1859], ["N", 0.0, 0.0, 0.1859], ["N", 0.1667, 0.3333, 0.1859], ["N", 0.3333, 0.6667, 0.1859], ["N", 0.3333, 0.1667, 0.1859], ["N", 0.5, 0.5, 0.1859], ["N", 0.6667, 0.8333, 0.1859], ["N", 0.5, 0.0, 0.1859], ["N", 0.6667, 0.3333, 0.1859], ["N", 0.8333, 0.6667, 0.1859], ["N", 0.8333, 0.1667, 0.1859], ["Ga", 0.0, 0.5, 0.229], ["Ga", 0.1667, 0.8333, 0.229], ["Ga", 0.0, 0.0, 0.229], ["Ga", 0.1667, 0.3333, 0.229], ["Ga", 0.3333, 0.6667, 0.229], ["Ga", 0.3333, 0.1667, 0.229], ["Ga", 0.5, 0.5, 0.229], ["Ga", 0.6667, 0.8333, 0.229], ["Ga", 0.5, 0.0, 0.229], ["Ga", 0.6667, 0.3333, 0.229], ["Ga", 0.8333, 0.6667, 0.229], ["Ga", 0.8333, 0.1667, 0.229], ["N", 0.1667, 0.6667, 0.2431], ["N", 0.3333, 1.0, 0.2431], ["N", 0.1667, 0.1667, 0.2431], ["N", 0.3333, 0.5, 0.2431], ["N", 0.5, 0.8333, 0.2431], ["N", 0.5, 0.3333, 0.2431], ["N", 0.6667, 0.6667, 0.2431], ["N", 0.8333, 1.0, 0.2431], ["N", 0.6667, 0.1667, 0.2431], ["N", 0.8333, 0.5, 0.2431], ["N", 0.0, 0.8333, 0.2431], ["N", 1.0, 0.3333, 0.2431], ["H", 0.3333, 1.0, 0.2656], ["H", 0.1667, 0.1667, 0.2656], ["H", 0.3333, 0.5, 0.2656], ["H", 0.5, 0.8333, 0.2656], ["H", 0.6667, 0.6667, 0.2656], ["H", 0.6667, 0.1667, 0.2656], ["H", 0.8333, 0.5, 0.2656], ["H", 0.0, 0.8333, 0.2656], ["H", 1.0, 0.3333, 0.2656], ["O", 0.8522, 0.1919, 0.6618], ["O", 0.7565, 0.915, 0.7049], ["O", 0.4321, 0.2858, 0.8043], ["Hf", 0.3571, 0.9887, 0.6797], ["O", 0.6652, 0.5247, 0.9072], ["O", 0.1331, 0.4933, 0.9107], ["Zn", 0.8429, 0.8506, 0.6717], ["Hf", 0.1969, 0.6843, 0.9363], ["O", 0.3847, 0.1375, 0.7105], ["Hf", 0.0034, 0.6643, 0.6856], ["Zn", 0.8351, 0.6124, 0.7448], ["O", 0.6621, 0.8172, 0.9602], ["Hf", 0.834, 0.962, 0.8898], ["Hf", 0.0912, 0.5168, 0.7388], ["O", 0.3045, 0.6215, 0.961], ["O", 0.2535, 0.8386, 0.8087], ["O", 0.8433, 0.482, 0.8736], ["Hf", 0.817, 0.4887, 0.9221], ["Zn", 0.6749, 0.7043, 0.7964], ["Hf", 0.0597, 0.5568, 0.8735], ["O", 0.2693, 0.5112, 0.7324], ["O", 0.2249, 0.5076, 0.7994], ["O", 0.3062, 0.0139, 0.7581], ["Hf", 0.1107, 0.9398, 0.8569], ["O", 0.4934, 0.8365, 0.8366], ["Hf", 0.8839, 0.601, 0.8261], ["O", 0.1489, 0.8082, 0.9603], ["O", 0.4093, 0.4961, 0.8437], ["O", 0.9944, 0.0325, 0.6567], ["O", 0.8681, 0.047, 0.7621], ["O", 0.557, 0.4381, 0.7201], ["Hf", 0.2932, 0.6935, 0.8198], ["O", 0.174, 0.8352, 0.6624], ["Hf", 0.579, 0.5527, 0.8665], ["O", 0.0342, 0.7362, 0.8582], ["O", 0.0527, 0.0739, 0.7141], ["O", 0.2728, 0.6599, 0.8628], ["O", 0.6735, 0.8326, 0.6534], ["O", 0.1384, 0.6984, 0.7541], ["O", 0.4412, 0.9145, 0.7107], ["O", 0.4902, 0.66, 0.706], ["O", 0.321, 0.1756, 0.9607], ["O", 0.5149, 0.167, 0.9106], ["O", 0.8163, 0.3008, 0.9116], ["O", 0.984, 0.1477, 0.9128], ["Zn", 0.9926, 0.816, 0.9411], ["Hf", 0.4683, 0.5299, 0.7417], ["Hf", 0.3901, 0.1927, 0.8853], ["O", 0.0631, 0.9903, 0.7641], ["O", 0.0149, 0.6468, 0.9131], ["O", 0.8145, 0.6428, 0.9567], ["Zn", 0.3353, 0.488, 0.9347], ["O", 0.5306, 0.9046, 0.7725], ["Hf", 0.4649, 0.3297, 0.684], ["O", 0.9775, 0.3061, 0.7108], ["O", 0.1546, 0.3167, 0.9574], ["O", 0.3131, 0.0707, 0.8502], ["O", 0.1744, 0.0348, 0.8998], ["O", 0.965, 0.3729, 0.7695], ["O", 0.8567, 0.8312, 0.9147], ["O", 0.8203, 0.1723, 0.9593], ["Hf", 0.5589, 0.844, 0.6859], ["Hf", 0.6599, 0.6813, 0.9336], ["O", 0.7725, 0.4011, 0.8157], ["O", 0.7486, 0.8907, 0.8095], ["Hf", 0.4779, 0.7881, 0.8826], ["O", 0.5398, 0.3471, 0.8608], ["O", 0.9212, 0.6768, 0.7847], ["O", 0.3391, 0.3123, 0.9114], ["O", 0.1539, 0.6009, 0.6958], ["Hf", 0.3331, 0.3907, 0.8051], ["O", 0.954, 0.7775, 0.7152], ["Zn", 0.8465, 0.1986, 0.7489], ["O", 0.6696, 0.3346, 0.9559], ["Zn", 0.4931, 0.3247, 0.944], ["O", 0.3148, 0.3262, 0.7583], ["O", 0.6873, 0.1793, 0.7243], ["O", 0.6465, 0.3225, 0.6648], ["Zn", 0.7881, 0.2789, 0.8658], ["O", 0.4596, 0.4728, 0.6583], ["O", 0.5087, 0.0006, 0.9616], ["Hf", 0.8769, 0.9027, 0.7363], ["O", 0.7207, 0.7057, 0.7518], ["O", 0.3514, 0.8098, 0.9107], ["O", 0.63, 0.1308, 0.8458], ["O", 0.8685, 0.6962, 0.6588], ["O", 0.9373, 0.4846, 0.6599], ["Hf", 0.1317, 0.8485, 0.779], ["O", 0.9887, 0.3555, 0.8581], ["Hf", 0.0425, 0.1998, 0.6834], ["Hf", 0.9882, 0.3165, 0.9339], ["O", 0.028, 0.9935, 0.9609], ["O", 0.8513, 0.1537, 0.8135], ["O", 0.2691, 0.3039, 0.6986], ["O", 0.5927, 0.1452, 0.7877], ["O", 0.3799, 0.6947, 0.6587], ["O", 0.1185, 0.242, 0.8098], ["Hf", 0.1579, 0.1451, 0.9337], ["O", 0.4757, 0.6226, 0.9064], ["O", 0.5072, 0.5054, 0.9588], ["O", 0.0526, 0.9206, 0.8147], ["O", 0.8916, 0.5018, 0.7174], ["O", 0.9862, 0.4809, 0.958], ["Hf", 0.9545, 0.0367, 0.8041], ["O", 0.9611, 0.0043, 0.8557], ["O", 0.4879, 0.5699, 0.7844], ["O", 0.3561, 0.1479, 0.6562], ["O", 0.6559, 0.9826, 0.901], ["O", 0.6644, 0.777, 0.8742], ["O", 0.1572, 0.3724, 0.6569], ["Hf", 0.2345, 0.1452, 0.738], ["Hf", 0.2908, 0.5282, 0.6864], ["Hf", 0.5758, 0.2568, 0.8219], ["O", 0.059, 0.5657, 0.8255], ["Hf", 0.8075, 0.3147, 0.6896], ["O", 0.5101, 0.9848, 0.6574], ["Hf", 0.6396, 1.0, 0.8109], ["Hf", 0.6389, 0.1121, 0.9321], ["O", 0.7128, 0.6196, 0.8325], ["Hf", 0.5016, 0.0384, 0.7497], ["Hf", 0.0149, 0.3597, 0.8128]]}, "structure_after_r2scan": {"lattice_angstrom": [[9.567, 5.524, 0.0], [-9.567, 5.524, 0.0], [0.0, 0.0, 45.364]], "sites_fractional": [["Ga", 0.9928, 0.4968, 0.6202], ["Ga", 0.1668, 0.8354, 0.6193], ["Ga", 0.0027, 0.0088, 0.6171], ["Ga", 0.1699, 0.3439, 0.6169], ["Ga", 0.3403, 0.6747, 0.6186], ["Ga", 0.3363, 0.1675, 0.6167], ["Ga", 0.4984, 0.5025, 0.6186], ["Ga", 0.668, 0.8352, 0.6143], ["Ga", 0.5053, 0.0019, 0.6167], ["Ga", 0.6651, 0.3355, 0.6219], ["Ga", 0.8356, 0.6695, 0.6187], ["Ga", 0.8352, 0.1693, 0.6205], ["N", 0.1647, 0.6659, 0.6067], ["N", 0.3339, 0.9977, 0.604], ["N", 0.172, 0.1752, 0.6044], ["N", 0.3361, 0.5076, 0.6035], ["N", 0.5015, 0.8364, 0.6023], ["N", 0.503, 0.3363, 0.6046], ["N", 0.6681, 0.6655, 0.604], ["N", 0.8354, 0.0067, 0.6033], ["N", 0.6704, 0.1729, 0.6057], ["N", 0.8294, 0.5002, 0.605], ["N", 0.0036, 0.8397, 0.6047], ["N", 0.9983, 0.3357, 0.6044], ["Ga", 0.166, 0.6659, 0.5623], ["Ga", 0.333, 0.999, 0.5611], ["Ga", 0.1676, 0.1681, 0.5611], ["Ga", 0.3341, 0.5013, 0.561], ["Ga", 0.4995, 0.8334, 0.5602], ["Ga", 0.5018, 0.3343, 0.5617], ["Ga", 0.6669, 0.6654, 0.5611], ["Ga", 0.834, 0.0021, 0.5608], ["Ga", 0.6682, 0.1687, 0.562], ["Ga", 0.8321, 0.4993, 0.5619], ["Ga", 0.0005, 0.834, 0.5615], ["Ga", 0.999, 0.3336, 0.5616], ["N", 0.0, 0.5, 0.5471], ["N", 0.1667, 0.8333, 0.5471], ["N", 0.0, 0.0, 0.5471], ["N", 0.1667, 0.3333, 0.5471], ["N", 0.3333, 0.6667, 0.5471], ["N", 0.3333, 0.1667, 0.5471], ["N", 0.5, 0.5, 0.5471], ["N", 0.6667, 0.8333, 0.5471], ["N", 0.5, 0.0, 0.5471], ["N", 0.6667, 0.3333, 0.5471], ["N", 0.8333, 0.6667, 0.5471], ["N", 0.8333, 0.1667, 0.5471], ["Ga", 0.0, 0.5, 0.504], ["Ga", 0.1667, 0.8333, 0.504], ["Ga", 0.0, 0.0, 0.504], ["Ga", 0.1667, 0.3333, 0.504], ["Ga", 0.3333, 0.6667, 0.504], ["Ga", 0.3333, 0.1667, 0.504], ["Ga", 0.5, 0.5, 0.504], ["Ga", 0.6667, 0.8333, 0.504], ["Ga", 0.5, 0.0, 0.504], ["Ga", 0.6667, 0.3333, 0.504], ["Ga", 0.8333, 0.6667, 0.504], ["Ga", 0.8333, 0.1667, 0.504], ["N", 0.1667, 0.6667, 0.4899], ["N", 0.3333, 1.0, 0.4899], ["N", 0.1667, 0.1667, 0.4899], ["N", 0.3333, 0.5, 0.4899], ["N", 0.5, 0.8333, 0.4899], ["N", 0.5, 0.3333, 0.4899], ["N", 0.6667, 0.6667, 0.4899], ["N", 0.8333, 1.0, 0.4899], ["N", 0.6667, 0.1667, 0.4899], ["N", 0.8333, 0.5, 0.4899], ["N", 0.0, 0.8333, 0.4899], ["N", 1.0, 0.3333, 0.4899], ["Ga", 0.1667, 0.6667, 0.4467], ["Ga", 0.3333, 1.0, 0.4467], ["Ga", 0.1667, 0.1667, 0.4467], ["Ga", 0.3333, 0.5, 0.4467], ["Ga", 0.5, 0.8333, 0.4467], ["Ga", 0.5, 0.3333, 0.4467], ["Ga", 0.6667, 0.6667, 0.4467], ["Ga", 0.8333, 1.0, 0.4467], ["Ga", 0.6667, 0.1667, 0.4467], ["Ga", 0.8333, 0.5, 0.4467], ["Ga", 0.0, 0.8333, 0.4467], ["Ga", 1.0, 0.3333, 0.4467], ["N", 0.0, 0.5, 0.4326], ["N", 0.1667, 0.8333, 0.4326], ["N", 0.0, 0.0, 0.4326], ["N", 0.1667, 0.3333, 0.4326], ["N", 0.3333, 0.6667, 0.4326], ["N", 0.3333, 0.1667, 0.4326], ["N", 0.5, 0.5, 0.4326], ["N", 0.6667, 0.8333, 0.4326], ["N", 0.5, 0.0, 0.4326], ["N", 0.6667, 0.3333, 0.4326], ["N", 0.8333, 0.6667, 0.4326], ["N", 0.8333, 0.1667, 0.4326], ["Ga", 0.0, 0.5, 0.3895], ["Ga", 0.1667, 0.8333, 0.3895], ["Ga", 0.0, 0.0, 0.3895], ["Ga", 0.1667, 0.3333, 0.3895], ["Ga", 0.3333, 0.6667, 0.3895], ["Ga", 0.3333, 0.1667, 0.3895], ["Ga", 0.5, 0.5, 0.3895], ["Ga", 0.6667, 0.8333, 0.3895], ["Ga", 0.5, 0.0, 0.3895], ["Ga", 0.6667, 0.3333, 0.3895], ["Ga", 0.8333, 0.6667, 0.3895], ["Ga", 0.8333, 0.1667, 0.3895], ["N", 0.1667, 0.6667, 0.3754], ["N", 0.3333, 1.0, 0.3754], ["N", 0.1667, 0.1667, 0.3754], ["N", 0.3333, 0.5, 0.3754], ["N", 0.5, 0.8333, 0.3754], ["N", 0.5, 0.3333, 0.3754], ["N", 0.6667, 0.6667, 0.3754], ["N", 0.8333, 1.0, 0.3754], ["N", 0.6667, 0.1667, 0.3754], ["N", 0.8333, 0.5, 0.3754], ["N", 0.0, 0.8333, 0.3754], ["N", 1.0, 0.3333, 0.3754], ["H", 0.3333, 1.0, 0.3529], ["H", 0.1667, 0.1667, 0.3529], ["H", 0.3333, 0.5, 0.3529], ["H", 0.5, 0.8333, 0.3529], ["H", 0.6667, 0.6667, 0.3529], ["H", 0.6667, 0.1667, 0.3529], ["H", 0.8333, 0.5, 0.3529], ["H", 0.0, 0.8333, 0.3529], ["H", 1.0, 0.3333, 0.3529], ["Ga", 0.9978, 0.4962, 0.9993], ["Ga", 0.1649, 0.8302, 0.0011], ["Ga", 1.0, 0.9962, 0.0008], ["Ga", 0.1662, 0.3296, 0.0002], ["Ga", 0.3325, 0.6603, 0.0011], ["Ga", 0.3305, 0.163, 0.0008], ["Ga", 0.5013, 0.4992, 0.0002], ["Ga", 0.6647, 0.8318, 0.0003], ["Ga", 0.4981, 0.9968, 0.0011], ["Ga", 0.6686, 0.3309, 0.9981], ["Ga", 0.8294, 0.6603, 0.999], ["Ga", 0.8296, 0.1631, 0.0001], ["N", 0.1649, 0.6621, 0.0143], ["N", 0.3308, 0.9971, 0.0145], ["N", 0.1647, 0.1645, 0.0149], ["N", 0.333, 0.4938, 0.0144], ["N", 0.4973, 0.8289, 0.0146], ["N", 0.5019, 0.3314, 0.0132], ["N", 0.6671, 0.6647, 0.0143], ["N", 0.8332, 0.9985, 0.0137], ["N", 0.6659, 0.1663, 0.0145], ["N", 0.8322, 0.4967, 0.0135], ["N", 0.9954, 0.8268, 0.0141], ["N", 0.9996, 0.3304, 0.0136], ["Ga", 0.1662, 0.6658, 0.0571], ["Ga", 0.3331, 0.9997, 0.0573], ["Ga", 0.1665, 0.1668, 0.0574], ["Ga", 0.3334, 0.4989, 0.0573], ["Ga", 0.4997, 0.8328, 0.0573], ["Ga", 0.501, 0.3333, 0.0566], ["Ga", 0.6671, 0.6665, 0.057], ["Ga", 0.8334, 0.0001, 0.0569], ["Ga", 0.6668, 0.1674, 0.0571], ["Ga", 0.833, 0.4996, 0.0567], ["Ga", 0.9989, 0.832, 0.0571], ["Ga", 0.0001, 0.3331, 0.0568], ["N", 0.0, 0.5, 0.0714], ["N", 0.1667, 0.8333, 0.0714], ["N", 0.0, 0.0, 0.0714], ["N", 0.1667, 0.3333, 0.0714], ["N", 0.3333, 0.6667, 0.0714], ["N", 0.3333, 0.1667, 0.0714], ["N", 0.5, 0.5, 0.0714], ["N", 0.6667, 0.8333, 0.0714], ["N", 0.5, 0.0, 0.0714], ["N", 0.6667, 0.3333, 0.0714], ["N", 0.8333, 0.6667, 0.0714], ["N", 0.8333, 0.1667, 0.0714], ["Ga", 0.0, 0.5, 0.1145], ["Ga", 0.1667, 0.8333, 0.1145], ["Ga", 0.0, 0.0, 0.1145], ["Ga", 0.1667, 0.3333, 0.1145], ["Ga", 0.3333, 0.6667, 0.1145], ["Ga", 0.3333, 0.1667, 0.1145], ["Ga", 0.5, 0.5, 0.1145], ["Ga", 0.6667, 0.8333, 0.1145], ["Ga", 0.5, 0.0, 0.1145], ["Ga", 0.6667, 0.3333, 0.1145], ["Ga", 0.8333, 0.6667, 0.1145], ["Ga", 0.8333, 0.1667, 0.1145], ["N", 0.1667, 0.6667, 0.1286], ["N", 0.3333, 1.0, 0.1286], ["N", 0.1667, 0.1667, 0.1286], ["N", 0.3333, 0.5, 0.1286], ["N", 0.5, 0.8333, 0.1286], ["N", 0.5, 0.3333, 0.1286], ["N", 0.6667, 0.6667, 0.1286], ["N", 0.8333, 1.0, 0.1286], ["N", 0.6667, 0.1667, 0.1286], ["N", 0.8333, 0.5, 0.1286], ["N", 0.0, 0.8333, 0.1286], ["N", 1.0, 0.3333, 0.1286], ["Ga", 0.1667, 0.6667, 0.1718], ["Ga", 0.3333, 1.0, 0.1718], ["Ga", 0.1667, 0.1667, 0.1718], ["Ga", 0.3333, 0.5, 0.1718], ["Ga", 0.5, 0.8333, 0.1718], ["Ga", 0.5, 0.3333, 0.1718], ["Ga", 0.6667, 0.6667, 0.1718], ["Ga", 0.8333, 1.0, 0.1718], ["Ga", 0.6667, 0.1667, 0.1718], ["Ga", 0.8333, 0.5, 0.1718], ["Ga", 0.0, 0.8333, 0.1718], ["Ga", 1.0, 0.3333, 0.1718], ["N", 0.0, 0.5, 0.1859], ["N", 0.1667, 0.8333, 0.1859], ["N", 0.0, 0.0, 0.1859], ["N", 0.1667, 0.3333, 0.1859], ["N", 0.3333, 0.6667, 0.1859], ["N", 0.3333, 0.1667, 0.1859], ["N", 0.5, 0.5, 0.1859], ["N", 0.6667, 0.8333, 0.1859], ["N", 0.5, 0.0, 0.1859], ["N", 0.6667, 0.3333, 0.1859], ["N", 0.8333, 0.6667, 0.1859], ["N", 0.8333, 0.1667, 0.1859], ["Ga", 0.0, 0.5, 0.229], ["Ga", 0.1667, 0.8333, 0.229], ["Ga", 0.0, 0.0, 0.229], ["Ga", 0.1667, 0.3333, 0.229], ["Ga", 0.3333, 0.6667, 0.229], ["Ga", 0.3333, 0.1667, 0.229], ["Ga", 0.5, 0.5, 0.229], ["Ga", 0.6667, 0.8333, 0.229], ["Ga", 0.5, 0.0, 0.229], ["Ga", 0.6667, 0.3333, 0.229], ["Ga", 0.8333, 0.6667, 0.229], ["Ga", 0.8333, 0.1667, 0.229], ["N", 0.1667, 0.6667, 0.2431], ["N", 0.3333, 1.0, 0.2431], ["N", 0.1667, 0.1667, 0.2431], ["N", 0.3333, 0.5, 0.2431], ["N", 0.5, 0.8333, 0.2431], ["N", 0.5, 0.3333, 0.2431], ["N", 0.6667, 0.6667, 0.2431], ["N", 0.8333, 1.0, 0.2431], ["N", 0.6667, 0.1667, 0.2431], ["N", 0.8333, 0.5, 0.2431], ["N", 0.0, 0.8333, 0.2431], ["N", 1.0, 0.3333, 0.2431], ["H", 0.3333, 1.0, 0.2656], ["H", 0.1667, 0.1667, 0.2656], ["H", 0.3333, 0.5, 0.2656], ["H", 0.5, 0.8333, 0.2656], ["H", 0.6667, 0.6667, 0.2656], ["H", 0.6667, 0.1667, 0.2656], ["H", 0.8333, 0.5, 0.2656], ["H", 0.0, 0.8333, 0.2656], ["H", 1.0, 0.3333, 0.2656], ["O", 0.8535, 0.1943, 0.6618], ["O", 0.7592, 0.9201, 0.7053], ["O", 0.4435, 0.2986, 0.8043], ["Hf", 0.3593, 0.9922, 0.6803], ["O", 0.667, 0.5276, 0.9075], ["O", 0.1357, 0.4969, 0.911], ["Zn", 0.8443, 0.8527, 0.6725], ["Hf", 0.2019, 0.6886, 0.9364], ["O", 0.3889, 0.1426, 0.7108], ["Hf", 0.0057, 0.6689, 0.6857], ["Zn", 0.8367, 0.6173, 0.7443], ["O", 0.6632, 0.8179, 0.9606], ["Hf", 0.8365, 0.9668, 0.8898], ["Hf", 0.0959, 0.5244, 0.7395], ["O", 0.3059, 0.6231, 0.9613], ["O", 0.2542, 0.8457, 0.8096], ["O", 0.8473, 0.4874, 0.8745], ["Hf", 0.82, 0.4927, 0.9224], ["Zn", 0.6788, 0.7108, 0.7964], ["Hf", 0.064, 0.5615, 0.8737], ["O", 0.2703, 0.5139, 0.7325], ["O", 0.2299, 0.5133, 0.8001], ["O", 0.3105, 0.0222, 0.7587], ["Hf", 0.1118, 0.9431, 0.857], ["O", 0.497, 0.8429, 0.8367], ["Hf", 0.8956, 0.6151, 0.8253], ["O", 0.1527, 0.8102, 0.9607], ["O", 0.4152, 0.5002, 0.8444], ["O", 0.9964, 0.035, 0.657], ["O", 0.8697, 0.0523, 0.7625], ["O", 0.56, 0.4439, 0.7202], ["Hf", 0.297, 0.7013, 0.8199], ["O", 0.1773, 0.838, 0.6624], ["Hf", 0.5867, 0.5568, 0.8662], ["O", 0.0389, 0.7406, 0.8592], ["O", 0.056, 0.0788, 0.7147], ["O", 0.277, 0.6656, 0.8628], ["O", 0.6753, 0.8356, 0.6538], ["O", 0.1497, 0.7081, 0.7544], ["O", 0.4461, 0.9208, 0.711], ["O", 0.4909, 0.6638, 0.7062], ["O", 0.3233, 0.1792, 0.9608], ["O", 0.5158, 0.1701, 0.9106], ["O", 0.8188, 0.3035, 0.9118], ["O", 0.9874, 0.1503, 0.913], ["Zn", 0.9971, 0.8185, 0.9406], ["Hf", 0.4687, 0.5328, 0.7421], ["Hf", 0.3928, 0.1961, 0.8846], ["O", 0.0672, 0.9985, 0.7651], ["O", 0.0185, 0.6507, 0.9138], ["O", 0.8175, 0.646, 0.9568], ["Zn", 0.3374, 0.4894, 0.9345], ["O", 0.5298, 0.9103, 0.773], ["Hf", 0.4685, 0.3335, 0.6843], ["O", 0.9812, 0.31, 0.7107], ["O", 0.1557, 0.3183, 0.9576], ["O", 0.3105, 0.0773, 0.8495], ["O", 0.1761, 0.0352, 0.9], ["O", 0.9702, 0.3796, 0.7697], ["O", 0.8595, 0.8366, 0.9148], ["O", 0.8224, 0.1748, 0.9594], ["Hf", 0.5611, 0.8474, 0.6864], ["Hf", 0.6619, 0.6851, 0.9333], ["O", 0.7863, 0.4131, 0.8159], ["O", 0.7509, 0.8968, 0.8101], ["Hf", 0.4803, 0.7909, 0.8826], ["O", 0.5459, 0.3503, 0.8609], ["O", 0.9276, 0.6794, 0.7833], ["O", 0.3413, 0.3136, 0.9113], ["O", 0.1559, 0.6052, 0.6961], ["Hf", 0.3378, 0.3967, 0.8058], ["O", 0.9599, 0.7845, 0.7151], ["Zn", 0.8503, 0.2059, 0.7492], ["O", 0.672, 0.3361, 0.9561], ["Zn", 0.4957, 0.3268, 0.9433], ["O", 0.3181, 0.3312, 0.7588], ["O", 0.6909, 0.1855, 0.724], ["O", 0.649, 0.3251, 0.6648], ["Zn", 0.79, 0.2854, 0.8663], ["O", 0.4632, 0.4748, 0.6582], ["O", 0.5123, 0.0048, 0.9617], ["Hf", 0.88, 0.9095, 0.7369], ["O", 0.7261, 0.7135, 0.752], ["O", 0.3572, 0.8144, 0.9111], ["O", 0.6323, 0.1383, 0.8452], ["O", 0.869, 0.6977, 0.659], ["O", 0.9409, 0.4888, 0.6599], ["Hf", 0.1363, 0.8555, 0.779], ["O", 0.9914, 0.3603, 0.8582], ["Hf", 0.045, 0.2025, 0.6838], ["Hf", 0.9905, 0.3189, 0.9338], ["O", 0.0321, 0.9954, 0.961], ["O", 0.8559, 0.1596, 0.8138], ["O", 0.2722, 0.3071, 0.6989], ["O", 0.6023, 0.1567, 0.7869], ["O", 0.3814, 0.697, 0.6588], ["O", 0.1232, 0.2468, 0.8106], ["Hf", 0.1603, 0.1465, 0.9335], ["O", 0.478, 0.6268, 0.9067], ["O", 0.5099, 0.5077, 0.9588], ["O", 0.0411, 0.9093, 0.8152], ["O", 0.8958, 0.5064, 0.7175], ["O", 0.9885, 0.4821, 0.9583], ["Hf", 0.9579, 0.042, 0.805], ["O", 0.9655, 0.0116, 0.8558], ["O", 0.4911, 0.5761, 0.7844], ["O", 0.3585, 0.1504, 0.6564], ["O", 0.6596, 0.9862, 0.9011], ["O", 0.6679, 0.7791, 0.8747], ["O", 0.1602, 0.3749, 0.6571], ["Hf", 0.2381, 0.1514, 0.7385], ["Hf", 0.291, 0.5321, 0.6868], ["Hf", 0.5894, 0.2711, 0.8212], ["O", 0.0653, 0.5727, 0.8258], ["Hf", 0.8116, 0.3187, 0.6898], ["O", 0.5104, 0.9877, 0.6575], ["Hf", 0.6431, 0.0069, 0.8109], ["Hf", 0.6411, 0.1161, 0.932], ["O", 0.7192, 0.6247, 0.8321], ["Hf", 0.5051, 0.046, 0.75], ["Hf", 0.0195, 0.3658, 0.8132]]}, "definitions": "The barrier for holes is the channel's valence edge less the insulator's, and that for electrons is the insulator's conduction edge less the channel's. By our own rule, the glass's valence edge passes over one filled level for every 20 anions, which in oxides usually puts it 0.2 to 0.7 eV under the highest, and with nitrogen can put it further. Its conduction edge passes over up to as many empty levels that are spread over fewer than ten atoms.", "run_times": ["r²SCAN and HSE06 on the channel's crystal (4 atoms): 11 s on 16 vCPUs (Intel Xeon).", "melt, quench and vibrations of the glass with PET-MAD, 6 runs (98 atoms): 1,571 to 3,430 s each on 4 vCPUs (AMD EPYC).", "r²SCAN relaxation of the glass in the DFT code, 6 runs (98 atoms): 182 to 268 s each on 16 vCPUs (AMD EPYC, Intel Xeon).", "levels of the glass in the DFT code, once with HSE06 and twice with dielectric-dependent PBE0, 6 runs (98 atoms): 404 to 908 s each on 16 vCPUs (AMD EPYC, Intel Xeon).", "melt and quench of the insulator on the channel with PET-MAD, 10 runs (289 atoms): 1,062 to 3,374 s each on 16 vCPUs (AMD EPYC, Intel Xeon).", "r²SCAN relaxation of the stack in the DFT code, 10 runs (379 atoms): 439 to 1,462 s each on 16 vCPUs (AMD EPYC, Intel Xeon)."]}